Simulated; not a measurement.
{"formula": "TiAu2Zn2", "space_group": "Cmcm", "property": "orbital make-up of the electronic states", "method": {"name": "r²SCAN, with Löwdin's projections of the states", "program": "our DFT code", "known_error": "In our tests on 61 crystals, our DFT code and VASP agreed within 0.05 eV on a centre and 1 point on a share nine times in ten, but another choice of orbitals often changes a share by 10 to 60% of itself, and typically moves a centre by 0.1 eV, or by 0.3 for an early metal's d and 0.7 for a metal's p."}, "notes": ["Our DFT code projects the states on free atoms' orbitals, made orthogonal by Löwdin's method, and our own script averages over energy, so counts and shares are approximate.", "A shell's centre is the mean energy of the middle 80% of its filled states, over all its element's atoms, and its marks are the means around their 10% and 90% points. Its count includes its share of the bonds, so a formally empty shell has one too.", "In our tests against measurement (in arXiv:1505.05245 and arXiv:2007.11150), r²SCAN put the d states of Zn and Cd 1.6 to 3.2 eV too high.", "Energies are from the Fermi level, and states are counted down to −12 eV, or −17 for Ti 3d and Zn 3d. A shell may have gaps between its marks, so its centre is a mean and needn't be a level. Weight in a distant band can pull a mark far out, and the centre too.", "Densities of states are of both spins, and are converged to about 5%, except beside narrow peaks and in dips. Those at the Fermi level are averaged over about 0.1 eV, so beside a steep edge they take in its tail.", "The rest of the states lies in shells that aren't named, such as most elements' outer s, or in no orbital, as between the atoms. Most metals' empty p shells aren't projected on, so their neighbours' counts and shares take in part of that weight.", "These states are calculated without spin–orbit coupling, which would split Au 5d."], "structure": {"cell": {"a": 4.218, "b": 17.431, "c": 4.311}, "sites": [["Ti", "4c", 0, 0.1483, 0.25], ["Au", "4c", 0, 0.7443, 0.25], ["Au", "4c", 0, 0.9465, 0.25], ["Zn", "4c", 0, 0.3518, 0.25], ["Zn", "4c", 0, 0.5468, 0.25]], "relaxed_in": "r²SCAN", "starting_structure": "a calculated one from the Alexandria database"}, "values": {"filled_shells": {"Ti 3d": {"electrons_per_atom": 3.2, "centre_eV": -1.96, "lower_mark_eV": -6.1, "upper_mark_eV": -0.2}, "Au 5d": {"electrons_per_atom": 9.7, "centre_eV": -5.3, "lower_mark_eV": -6.9, "upper_mark_eV": -3.8}, "Zn 3d": {"electrons_per_atom": 10.0, "centre_eV": -7.73, "lower_mark_eV": -8.1, "upper_mark_eV": -6.9}}, "states_at_the_fermi_level_per_eV_per_atom": 0.43, "mean_states_per_eV_per_atom_in_ranges_from_the_fermi_level": {"−1.5 to 0 eV": 0.46, "−0.3 to 0 eV": 0.42, "0 to 0.3 eV": 0.36, "0 to 1.5 eV": 0.74}, "shares_at_the_fermi_level_percent": {"Ti 3d": 66, "Au 5d": 9, "Zn 3d": 1, "the rest": 25}, "states_at_the_fermi_level_per_eV_per_atom_of_its_element": {"Ti 3d": 1.42, "Au 5d": 0.097, "Zn 3d": 0.007}}, "ground_state": {"method": "r²SCAN", "program": "our DFT code", "energy_above_hull_meV_per_atom": 40, "magnetic_order": "none"}, "notes_on_the_results": {"notes": ["Within 1.5 eV of the Fermi level the density of states, per eV and atom and averaged over about 0.1 eV, is highest (1.56) at +1.05 eV. It stays above half of that from +0.83 to +1.28 eV. Within 1.5 eV of the Fermi level it is lowest (0.33) at +0.20 eV."]}, "run_times": {"this_property": ["Our DFT code, r²SCAN single point with density of states (10 atoms, 648 k-points, 3,840-point k-mesh for the density of states): 42 s on 16 vCPUs (AMD EPYC)."]}}